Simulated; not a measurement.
{"formula": "Bi2HfS5", "space_group": "Cmcm", "property": "refractive index and optical absorption", "method": {"name": "r²SCAN with spin–orbit coupling, by independent particles, with the shift that would give HSE06's gap without the coupling, and without excitons, local fields or phonons", "program": "dft", "known_error": "In our tests it missed 15 measured gaps of compounds of Tl, Pb or Bi by 0.4 eV on average, mostly too low, and eight refractive indices were 4% too high."}, "notes": ["Each transition is smeared by 0.1 eV, which limits how well an onset is placed.", "The remaining notes are on the crystal's structure and ground state.", "Without spin–orbit coupling, the gap in r²SCAN+rVV10 of a compound of Pb, Bi or Po can be far wider than the real one, as it is in PbTe and Bi₂Te₃.", "With spin–orbit coupling a gap in r²SCAN+rVV10 is usually too narrow, so it needn't be nearer the real one than the gap without."], "values": {"refractive_index_at_long_wavelengths": 3.23, "electronic_permittivity": 10.4, "refractive_index_at_589_nm": 3.99, "refractive_index_at_589_nm_by_polarisation": {"along a": 4.14, "along b": 3.61, "along c": 4.25}, "birefringence_at_long_wavelengths": 0.295, "birefringence_at_589_nm": 0.635, "abbe_number": null, "onset_of_direct_absorption_at_1_per_μm_eV": 1.58, "onset_above_band_gap_eV": 0.04, "onset_of_direct_absorption_at_10_per_μm_eV": 1.86, "direct_absorption_at_589_nm_per_μm": 19, "efficiency_of_an_ideal_solar_cell_0.5_μm_thick_by_direct_absorption_percent": 29.8}, "structure": {"cell": {"a": 5.279, "b": 13.301, "c": 12.758}, "sites": [["Bi", "8f", 0, 0.1443, 0.0615], ["Hf", "4c", 0, 0.8053, 0.25], ["S", "4c", 0, 0.2737, 0.25], ["S", "8f", 0, 0.0532, 0.6231], ["S", "8f", 0, 0.3085, 0.5883]], "relaxed_in": "r²SCAN+rVV10", "starting_structure": "a calculated one from the Alexandria database"}, "ground_state": {"method": "r²SCAN+rVV10", "program": "dft", "energy_above_hull_meV_per_atom": 134, "magnetic_order": "none"}, "notes_on_the_results": {"notes": ["Every transition is moved up by 0.28 eV, which without the coupling would make the least direct gap 2.13 eV, as in HSE06. The coupling narrows r²SCAN's least direct gap by 0.55 eV, to 1.30 eV, which the shift makes 1.58 eV. It narrows r²SCAN's band gap by 0.58 eV, and the same change turns the 2.11 eV in HSE06 into 1.54 eV.", "The polarisations' onsets lie close together: their spread, from where one reaches 1 per μm to where all do, is 0.01 eV.", "Up to 9 eV, the mean ε₂, smoothed by 0.1 eV, has a peak of 13 at 3.3 eV.", "Light of 589 nm lies above the direct gap, so the index there is the real part of a complex one, which we haven't tested and which can change fast with the wavelength. The mean index doesn't rise from 656 nm to 486, where it is 3.99 and 3.90, so it has no Abbe number.", "Sunlight (AM1.5G) offers 27.7 mA/cm² above the band gap of 1.54 eV, of which a film 500 nm thick on a mirror, with no reflection at its front, absorbs 26.2. With only the radiative loss of a perfect absorber with that gap, a film's efficiency would be 29.8%.", "Without the coupling, by the same functional and shift, absorption would reach 1 per μm at 2.21 eV, which is 0.10 eV above its band gap of 2.11 eV; the spread between polarisations would be 0.20 eV; the index at 589 nm would be 3.71; a film's efficiency would be 18.1%.", "HSE06's own gap with the coupling is 1.39 eV, where this spectrum takes 1.54."]}, "run_times": {"this_property": ["r²SCAN single point, 2 runs (16 atoms): 12 s (24 k-points) and 18 s (80 k-points) on 4 vCPUs (AMD EPYC).", "r²SCAN single point with band energies (16 atoms, 24 k-points, bands at 50 k-points): 10 s on 16 vCPUs (AMD EPYC).", "r²SCAN single point with band energies, 3 runs (16 atoms, 24 k-points): from 15 s (bands at 7 k-points) to 23 s (bands at 22 k-points) on 4 vCPUs (AMD EPYC), summing to 60 s.", "HSE06 single point with band energies (16 atoms, 24 k-points, bands at 8 k-points): 27 s on 16 vCPUs (AMD EPYC).", "r²SCAN+SOC single point with band energies (16 atoms, 24 k-points, with a search for the band edges over many further k-points): 23 s on 16 vCPUs (AMD EPYC).", "r²SCAN+SOC single point with independent-particle optics (16 atoms, 40 k-points, 1,080-point k-mesh for the optics, 352 bands): 13 min on 16 vCPUs (AMD EPYC).", "r²SCAN single point with independent-particle optics (16 atoms, 40 k-points, 1,080-point k-mesh for the optics, 176 bands): 53 s on 16 vCPUs (AMD EPYC).", "r²SCAN single point with independent-particle optics (16 atoms, 48 k-points, 24-point k-mesh for the optics, 176 bands, k·p interpolation between the k-points): 85 s on 4 vCPUs (AMD EPYC).", "Together these used 4.2 vCPU-hours."]}}